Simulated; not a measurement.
{"formula": "Ba2MgAl", "space_group": "Cmcm", "property": "Bader charges", "method": {"name": "r²SCAN, with Bader's analysis of the density", "program": "our DFT code", "known_error": "In our tests on over 100 crystals, our DFT code's and VASP's mean charges of an element differed by 0.01 e in the median, and by about 0.3 e at most, in perchlorates, where our DFT code's match a calculation with all the electrons."}, "notes": ["A Bader charge is not an oxidation state: in a salt it's usually smaller, and in an alloy it also counts how the atoms share the space.", "Our own script averages the atoms' charges, and gives any maximum of the density on a bond between two like atoms of a non-metal or metalloid to those atoms.", "Electrons between the atoms, as in an electride, count as an atom's unless the density has a maximum there."], "caution": "The crystal's structure or ground state is in some doubt; see the notes after the results.", "structure": {"cell": {"a": 10.738, "b": 8.782, "c": 6.268}, "sites": [["Ba", "8g", 0.1717, 0.3587, 0.25], ["Mg", "4a", 0, 0, 0], ["Al", "4c", 0, 0.7225, 0.25]], "relaxed_in": "r²SCAN", "starting_structure": "a calculated one from the Alexandria database"}, "values": {"mean_charges_e": {"Ba": 0.95, "Mg": 0.54, "Al": -2.44}, "mean_basin_volumes_Å3": {"Ba": 34.5, "Mg": 23.3, "Al": 55.5}}, "ground_state": {"method": "r²SCAN", "program": "our DFT code", "energy_above_hull_meV_per_atom": 3, "magnetic_order": "ferromagnetic"}, "notes_on_the_results": {"notes": ["The remaining notes are on the crystal's structure and ground state.", "DFT often gives a metal weak moments that the real one lacks, so this one's may not be real."]}, "run_times": {"this_property": ["Our DFT code, r²SCAN single point with Bader charges, 2 runs (8 atoms, 288 k-points, spin-polarised): 32 to 90 s each on 16 vCPUs (AMD EPYC)."]}}